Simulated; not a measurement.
{"formula": "ZrZnIn", "space_group": "P6_3/mmc", "property": "optical response and colour of a metal", "method": {"name": "r²SCAN", "program": "dft", "known_error": "In our tests on 21 metals, its reflectance near 633 nm missed the measured one by 4 percentage points in the median, but by 19 to 28 in copper, TiN and AuAl₂, and in an earlier test by 38 in VN."}, "notes": ["The spectrum is that of independent particles, without local fields or spin–orbit coupling. The free electrons' damping isn't calculated, but taken as 0.1 eV. The transitions between bands are smeared by 0.1 eV, and their lifetimes, which would smooth peaks and dips, are left out.", "A reflectance is a flat surface's at normal incidence, and the colour is that of its mirror reflection in daylight. They and ε are means over polarisations. The film is free-standing and has that mean ε, and the sunlight is AM1.5G. The sphere is far smaller than the wavelength, and a value for a range is a mean over photon energy. The dip is the lowest clear local minimum from 390 to 750 nm, and its place is only rough.", "The lowest plasmon is taken as the first energy at which ε₁ rises through zero with an ε₂ under 2, or under 5 if that zero is sharp. The strongest peak of energy loss can lie far higher. Over 8 eV ε₁ often grazes zero, so the plasmon can be many eV wide, and another zero could have counted. Its energy hasn't been tested against measurement."], "values": {"unscreened_plasma_energy_of_free_electrons_eV": 3.52, "least_unscreened_plasma_energy_over_polarisations_eV": 2.27, "polarisation_of_plasmon_and_onset": "along c", "lowest_plasmon_eV": 14.27, "interband_onset_eV": null, "reflectance_percent": {"450 nm": 43, "550 nm": 45, "633 nm": 48, "650 nm": 49}, "permittivity_at_633_nm": {"ε1": 4.6, "ε2": 18}, "dip_in_reflectance": {"wavelength_nm": 480, "reflectance_percent": 42}, "interband_ε2": {"0.5 eV": 19, "0.75 eV": 25, "1 eV": 28, "1.25 eV": 27, "1.5 eV": 21, "2 eV": 17, "3 eV": 17, "5 eV": 11}, "colour_CIELAB": {"L*": 73, "a*": 3, "b*": 2, "C*": 3}, "sunlight_absorbed_by_an_opaque_piece_percent": 49, "daylight_through_a_10_nm_film_percent": 28, "width_of_hyperbolic_range_eV": 0.0, "absorption_of_a_small_sphere_in_water_um2_per_um3": {"400 to 700 nm": 12, "700 to 1350 nm": 5.2}, "mean_interband_ε2_from_800_to_2500_nm": 25}, "structure": {"cell": {"a": 4.546, "c": 6.514}, "sites": [["Zr", "2a", 0, 0, 0], ["Zn", "2c", "1/3", "2/3", 0.25], ["In", "2d", "1/3", "2/3", 0.75]], "relaxed_in": "r²SCAN", "starting_structure": "a calculated one from the Alexandria database"}, "ground_state": {"method": "r²SCAN", "program": "dft", "energy_above_hull_meV_per_atom": 29, "magnetic_order": "none"}, "notes_on_the_results": {"notes": ["The free electrons' plasma energy is 3.52 eV (2.3 across c and 5.2 along c). The plasmon is given for light polarised along c, where the crystal conducts best. That polarisation's ε₁ first rises through zero at 1.17 eV, but with an ε₂ of 25 that is too damped to count as a plasmon. The lowest zero that is sharp, or has little loss, is the plasmon at 14.27 eV.", "Up to 8 eV, the mean ε₂ of the transitions between bands has local peaks of 28 at 1.0 eV, 21 at 3.8 eV and 13 at 5.5 eV. For light polarised along c, the ε₂ of the transitions between bands is already over 1 at 0.3 eV, the lowest energy that is looked at, so no onset is given. A clear window, in which it stays under 1 just above the plasmon, is looked for only where the plasmon lies under 5 eV.", "The absorption of a small sphere of it in water has no strong, clear peak between 0.5 and 5 eV, but rises to 53 μm² per μm³ by 5 eV. The sphere's plasmon needs ε₁ near −3.5 and a small ε₂.", "From 0.35 eV to 1.17 eV, ε₁ is negative for one polarisation and positive for another, and that is the widest of several such stretches. But to count as hyperbolic it has to be larger in size than ε₂ in both, and no such range is 0.05 eV wide. Within that stretch it comes nearest at 0.68 eV, where ε is 22 + 29i across c and −20 + 22i along c.", "The remaining notes are on the crystal's structure and ground state.", "Another structure of this formula, one from OQMD in space group Cmmm, lies 6 meV per atom below the crystal."]}, "run_times": {"this_property": ["r²SCAN single point with independent-particle optics (6 atoms, 700 k-points, 83 bands, k·p interpolation between the k-points): 80 s on 4 vCPUs (Intel Xeon)."]}}